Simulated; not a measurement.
{"formula": "SrBiF6", "space_group": "R-3m", "property": "Bader charges", "method": {"name": "r²SCAN+rVV10, with Bader's analysis of the density", "program": "our DFT code", "known_error": "In our tests on over 100 crystals, our DFT code's and VASP's mean charges of an element differed by 0.01 e in the median, and by about 0.3 e at most, in perchlorates, where our DFT code's match a calculation with all the electrons."}, "notes": ["A Bader charge is not an oxidation state: in a salt it's usually smaller, and in an alloy it also counts how the atoms share the space.", "Our own script averages the atoms' charges, and gives any maximum of the density on a bond between two like atoms of a non-metal or metalloid to those atoms.", "Electrons between the atoms, as in an electride, count as an atom's unless the density has a maximum there.", "The values leave out spin–orbit coupling.", "The remaining notes are on the crystal's structure and ground state.", "Without a U, r²SCAN+rVV10 can turn an insulating oxide or halide with moments into a metal.", "r²SCAN+rVV10 can give a metal moments that are too large, or that the real one lacks, and can choose the wrong order."], "caution": "The crystal's structure or ground state is in some doubt; see the notes after the results.", "values": {"mean_charges_e": {"Sr": 1.78, "Bi": 2.54, "F": -0.72}, "mean_basin_volumes_Å3": {"Sr": 17.2, "Bi": 14.9, "F": 14.2}}, "structure": {"cell": {"a": 7.329, "c": 7.577}, "sites": [["Sr", "3a", 0, 0, 0], ["Bi", "3b", 0, 0, 0.5], ["F", "18h", 0.1259, 0.8741, 0.685]], "relaxed_in": "r²SCAN+rVV10", "starting_structure": "a calculated one from the Alexandria database"}, "ground_state": {"method": "r²SCAN+rVV10", "program": "our DFT code", "energy_above_hull_meV_per_atom": 149, "magnetic_order": "ferromagnetic", "kind_of_order_is_decided_in_this_method": false}, "notes_on_the_results": {"notes": ["The remaining notes are on the crystal's structure and ground state.", "The crystal's relaxation began in space group C2/m with 8 atoms in the primitive cell, and ended within 0.03 Å of the higher symmetry of space group R-3m.", "The crystal's strongest bonds, judged by their lengths, formed layers before its relaxation, and now form a three-dimensional network.", "The magnetic order is undecided, since no order with opposed spins was tried.", "By the formula's charges, its Bi has a partly filled s shell, so in the real crystal those ions may split into two valences, and have no moments. In our tests the lowest forms of BaBiO₃, SrBiO₃ and BiO₂ had two Bi sites and no moments."]}, "run_times": {"this_property": ["Our DFT code, r²SCAN+rVV10 single point with Bader charges (8 atoms, 810 k-points, spin-polarised): 39 s on 16 vCPUs (AMD EPYC)."]}}